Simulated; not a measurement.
{"material": "amorphous SiO₂/largely crystalline HfO₂ with an oxide layer of 75% Y and 25% Ga", "family": "dipole layers between amorphous silica and largely crystalline hafnia", "design": {"dopant": "Ga", "codopant": "Y", "share": 75}, "added_cations_1e14_per_cm2": {"Ga": 1.81, "Y": 5.44}, "method": "Learned potentials made this structure. NEP89 quenched the two films, and PET-MAD relaxed them, and then, with every mass set to 25 u, melted the middle of the stack at 5000 K, held it at 3200 K for 4.5 ps, cooled it to 1400 K in 9 ps and then to 100 K, and relaxed it. r²SCAN at 500 eV (PAW, Γ point, dipole correction) then relaxed it for up to 12 steps, towards 0.12 eV/Å. Atoms tagged 0 stayed where the potentials put them, and those tagged 2 moved as one body. The undoped stacks' and crystalline oxides' values were calculated beforehand in the DFT code, with the same PAW files. A threshold shift is the vacuum step of a blank, which is the same stack with a layer of HfO₂, less this stack's.", "check_against_measurements": "This method missed its check: for six elements, differences between mean shifts were 0.32 V off, where 0.25 was allowed and predicting no change gives 0.44. That supports a large change's direction, and not its size. The other quantities are unchecked. No measured shift was compared for Ga. Measured with Y alone, in other stacks: −0.14 V for 0.1 nm of its oxide, and −0.22 V for 0.7 nm (Zheng et al., IEEE Transactions on Electron Devices, 2022).", "limits": "There is no silicon channel, gate metal or fixed charge, and the layer was put at the interface by hand. The potentials have no explicit long-range electrostatics. PET-MAD's energies favour large dipoles more than r²SCAN's do, so it probably exaggerates differences between layers. The slab's free faces can set its gap. The melt's height is fixed by an assumed volume for each oxide, which the added thickness mostly repeats.", "note": "This is one small glass. Its step scatters from glass to glass by 0.6 to 1.2 V, depending on the layer, so only the mean of many is a prediction. A state's shares are as the DFT code divides it among the atoms, and another division would give other shares.", "zero_of_the_shifts": "The blank only adds HfO₂ to HfO₂, which should shift nothing, yet its vacuum step lies 0.26 ± 0.05 V from that of the stack with no layer, for an unknown cause. So the zero of these shifts is unsure by about that much, and those from the blank were mostly more negative than the measured ones. This layer's mean shift is negative from the blank and positive from the stack with no layer, so the calculation doesn't show which way it moves a threshold.", "threshold_shift_of_all_cells_V": {"mean": -0.229, "standard_error": 0.067, "cells": 128, "mean_from_the_stack_with_no_layer": 0.036}, "r2SCAN": {"vacuum_step_hafnia_less_silica_eV": -1.431, "slab_gap_eV": 4.038, "highest_filled_state_shares": {"O": 0.96, "Si": 0.0, "Hf": 0.04, "Ga": 0.0, "Y": 0.0}, "lowest_empty_state_shares": {"O": 0.56, "Si": 0.01, "Hf": 0.31, "Ga": 0.03, "Y": 0.09}, "threshold_shift_V": -0.194, "largest_force_left_eV_per_angstrom": 0.063, "dopants": {"Ga": {"effective_coordination_number": 3.84, "oxygen_bond_angstrom": 1.824, "share_of_its_oxygens_on_Si": 0.5, "share_of_its_oxygens_on_Hf": 0.5}, "Y": {"effective_coordination_number": 5.3, "oxygen_bond_angstrom": 2.269, "share_of_its_oxygens_on_Si": 0.33, "share_of_its_oxygens_on_Hf": 0.74}}, "Si_O_Si_bridges": 42, "oxygens_on_one_Si": 12, "O_O_bonds": 0}, "structure_from_the_learned_potentials": {"cell_angstrom": [10.5, 10.5, 29.0], "elements": "O Si O O O O O O O O O O O Si Si Si O O Si Si O O O O Si Si O Si Si O Si O Si O O O O Si O Si Si O O O Si O O O O O Si O O O O O O O Si O Si O Si O O Si Si Si Si O O O O Hf O O O Hf O O O Hf O O Hf O O Hf Hf O O Hf O O O O Hf O O O O Hf Hf O Hf O Hf Hf O Hf O O O Hf O O Hf O O Hf O O O Hf Hf O Hf O O O O Hf Hf O O Hf O O O O O Hf O O Ga O O O O Y O Y O O Y O Ga Y O O O O Y Y", "tags": "10011000111011110011001000001110011011000111110101101001111000011100110012112122211122112221111112212122222121121222112122112111221221122111222111111111111111111111", "positions_angstrom": [[3.916, 5.472, 15.208], [8.002, 7.991, 6.014], [7.133, 3.147, 7.385], [8.069, 6.423, 9.439], [1.242, 5.787, 10.564], [8.863, 3.274, 5.477], [6.727, 7.056, 5.627], [1.797, 2.548, 8.464], [2.987, 0.728, 10.314], [1.384, 6.677, 15.102], [4.601, 4.508, 12.882], [3.029, 1.208, 6.55], [0.772, 9.235, 14.725], [5.134, 8.378, 13.773], [9.855, 3.332, 11.73], [3.299, 4.748, 13.827], [7.755, 9.486, 5.352], [6.931, 1.698, 5.128], [4.906, 4.11, 11.285], [3.221, 9.896, 9.459], [6.109, 5.636, 7.76], [7.339, 0.576, 7.488], [10.491, 2.205, 12.708], [2.779, 5.827, 8.366], [5.842, 5.8, 6.173], [6.678, 1.872, 8.255], [9.803, 2.257, 7.933], [6.895, 0.259, 5.93], [4.773, 7.702, 10.879], [0.308, 7.232, 12.801], [0.878, 5.862, 12.142], [10.271, 7.116, 8.145], [10.006, 3.238, 6.614], [1.782, 9.137, 9.198], [5.622, 2.68, 11.54], [5.298, 10.439, 5.932], [5.978, 5.006, 10.414], [7.158, 2.141, 11.342], [10.113, 4.796, 7.06], [2.876, 5.554, 6.766], [8.895, 7.682, 8.803], [7.217, 1.826, 9.755], [8.245, 3.324, 11.633], [7.568, 0.937, 12.304], [0.462, 9.592, 10.122], [0.059, 3.17, 10.298], [8.03, 8.326, 7.599], [3.493, 4.165, 10.459], [1.516, 6.285, 6.181], [4.069, 9.141, 10.71], [0.375, 7.722, 14.343], [4.183, 9.732, 8.098], [5.696, 9.892, 13.585], [0.881, 2.665, 5.965], [4.234, 6.1, 6.042], [9.564, 8.734, 9.867], [3.775, 7.35, 20.087], [3.587, 6.657, 10.743], [2.739, 5.552, 9.954], [3.01, 3.944, 6.572], [10.464, 6.344, 6.721], [6.355, 4.455, 5.358], [4.367, 0.51, 7.135], [2.261, 5.528, 12.912], [0.122, 0.611, 9.656], [6.49, 6.075, 9.28], [2.219, 2.569, 6.884], [7.271, 3.165, 5.772], [0.373, 2.094, 9.133], [5.788, 7.49, 9.656], [9.401, 7.14, 5.715], [5.075, 1.674, 8.038], [5.394, 7.597, 12.351], [9.133, 10.145, 23.444], [8.964, 0.784, 17.619], [6.435, 6.23, 17.612], [5.632, 8.682, 22.051], [8.04, 4.802, 18.418], [2.133, 0.905, 21.864], [2.133, 3.43, 22.052], [7.383, 0.939, 23.82], [5.747, 1.498, 16.539], [3.809, 2.452, 20.242], [7.382, 7.404, 20.251], [7.382, 7.563, 22.34], [3.881, 6.19, 23.812], [10.115, 1.053, 15.442], [2.251, 8.362, 19.038], [2.133, 10.147, 23.445], [3.884, 8.997, 23.872], [9.131, 0.899, 21.861], [2.964, 3.589, 16.806], [1.891, 5.244, 17.229], [7.275, 2.129, 20.204], [3.52, 8.659, 14.009], [5.723, 8.557, 18.657], [9.024, 1.345, 19.576], [3.883, 0.939, 23.815], [2.133, 8.68, 22.053], [6.567, 4.812, 19.773], [5.633, 6.156, 21.859], [2.29, 1.351, 19.607], [3.882, 2.314, 22.345], [9.132, 3.425, 22.056], [5.633, 4.899, 23.441], [7.38, 3.749, 23.87], [3.881, 7.566, 22.342], [9.079, 8.1, 19.413], [7.382, 8.997, 23.867], [0.912, 2.16, 14.399], [3.24, 7.916, 17.242], [0.384, 3.746, 23.87], [6.734, 3.194, 17.553], [5.634, 10.148, 23.444], [9.134, 8.676, 22.052], [0.38, 6.187, 23.82], [5.622, 6.727, 19.51], [3.056, 10.06, 19.489], [9.136, 6.149, 21.86], [8.934, 2.482, 16.457], [2.127, 6.154, 21.862], [3.883, 3.749, 23.87], [8.63, 8.573, 17.566], [9.775, 9.647, 16.26], [0.382, 7.56, 22.346], [2.404, 0.868, 14.294], [5.536, 3.112, 19.363], [9.425, 6.197, 18.452], [0.383, 8.996, 23.872], [7.382, 6.19, 23.812], [2.337, 1.954, 17.679], [2.132, 4.898, 23.444], [7.382, 2.312, 22.346], [5.421, 1.218, 18.515], [4.365, 4.252, 18.082], [0.383, 2.311, 22.344], [5.632, 3.431, 22.05], [9.243, 3.197, 18.423], [0.42, 1.796, 20.128], [5.787, 7.427, 14.929], [5.635, 0.905, 21.863], [9.133, 4.897, 23.444], [0.38, 0.937, 23.816], [4.989, 10.211, 16.249], [2.792, 6.535, 16.234], [0.972, 9.604, 11.644], [4.651, 2.92, 15.81], [7.307, 1.807, 15.257], [1.016, 9.348, 17.505], [2.787, 9.78, 15.833], [10.251, 4.747, 12.429], [6.007, 4.861, 16.0], [8.218, 9.981, 19.797], [9.567, 7.496, 15.288], [2.805, 10.315, 12.335], [0.079, 3.5, 15.764], [7.253, 0.29, 13.946], [6.028, 10.213, 19.949], [2.452, 3.584, 14.598], [7.978, 9.729, 15.248], [8.27, 4.659, 16.302], [0.502, 8.012, 20.035], [10.285, 5.657, 16.4], [6.569, 8.503, 16.618]]}, "structure_after_r2SCAN": {"cell_angstrom": [10.5, 10.5, 29.0], "elements": "O Si O O O O O O O O O O O Si Si Si O O Si Si O O O O Si Si O Si Si O Si O Si O O O O Si O Si Si O O O Si O O O O O Si O O O O O O O Si O Si O Si O O Si Si Si Si O O O O Hf O O O Hf O O O Hf O O Hf O O Hf Hf O O Hf O O O O Hf O O O O Hf Hf O Hf O Hf Hf O Hf O O O Hf O O Hf O O Hf O O O Hf Hf O Hf O O O O Hf Hf O O Hf O O O O O Hf O O Ga O O O O Y O Y O O Y O Ga Y O O O O Y Y", "tags": "10011000111011110011001000001110011011000111110101101001111000011100110012112122211122112221111112212122222121121222112122112111221221122111222111111111111111111111", "positions_angstrom": [[3.67, 5.583, 15.1], [8.002, 7.991, 6.014], [7.133, 3.147, 7.385], [8.047, 6.447, 9.459], [1.148, 5.831, 10.466], [8.863, 3.274, 5.477], [6.727, 7.056, 5.627], [1.797, 2.548, 8.464], [3.0, 0.762, 10.269], [1.133, 6.746, 14.93], [4.478, 4.579, 12.851], [3.029, 1.208, 6.55], [0.579, 9.309, 14.594], [4.971, 8.381, 13.676], [9.782, 3.386, 11.653], [3.116, 4.844, 13.716], [7.755, 9.486, 5.352], [6.931, 1.698, 5.128], [4.825, 4.16, 11.264], [3.196, 9.916, 9.429], [6.109, 5.636, 7.76], [7.339, 0.576, 7.488], [10.421, 2.225, 12.577], [2.779, 5.827, 8.366], [5.842, 5.8, 6.173], [6.678, 1.872, 8.255], [9.803, 2.257, 7.933], [6.895, 0.259, 5.93], [4.71, 7.706, 10.82], [0.1, 7.307, 12.634], [0.745, 5.949, 12.033], [10.271, 7.116, 8.145], [10.006, 3.238, 6.614], [1.744, 9.206, 9.132], [5.552, 2.739, 11.535], [5.298, 10.439, 5.932], [5.912, 5.038, 10.4], [7.082, 2.195, 11.32], [10.113, 4.796, 7.06], [2.876, 5.554, 6.766], [8.895, 7.682, 8.803], [7.189, 1.867, 9.751], [8.169, 3.372, 11.62], [7.458, 0.956, 12.237], [0.449, 9.626, 10.103], [-0.003, 3.256, 10.227], [8.03, 8.326, 7.599], [3.401, 4.171, 10.458], [1.516, 6.285, 6.181], [4.009, 9.141, 10.673], [0.152, 7.814, 14.174], [4.183, 9.732, 8.098], [5.499, 9.906, 13.43], [0.881, 2.665, 5.965], [4.234, 6.1, 6.042], [9.56, 8.757, 9.848], [3.464, 7.452, 19.905], [3.526, 6.665, 10.698], [2.665, 5.561, 9.936], [3.01, 3.944, 6.572], [10.464, 6.344, 6.721], [6.355, 4.455, 5.358], [4.367, 0.51, 7.135], [2.151, 5.686, 12.786], [0.107, 0.666, 9.714], [6.468, 6.099, 9.271], [2.219, 2.569, 6.884], [7.271, 3.165, 5.772], [0.364, 2.123, 9.132], [5.748, 7.511, 9.618], [9.401, 7.14, 5.715], [5.075, 1.674, 8.038], [5.307, 7.568, 12.298], [8.793, 10.255, 23.221], [8.766, 0.857, 17.434], [6.186, 6.305, 17.405], [5.292, 8.792, 21.828], [7.731, 4.876, 18.222], [1.792, 1.015, 21.641], [1.793, 3.54, 21.829], [7.043, 1.049, 23.597], [5.492, 1.646, 16.35], [3.476, 2.524, 20.026], [7.037, 7.48, 20.038], [7.042, 7.673, 22.117], [3.541, 6.3, 23.588], [9.878, 1.119, 15.248], [1.953, 8.468, 18.89], [1.793, 10.257, 23.222], [3.544, 9.107, 23.648], [8.791, 1.009, 21.638], [2.715, 3.726, 16.666], [1.6, 5.351, 17.069], [6.962, 2.242, 19.995], [3.37, 8.659, 13.94], [5.406, 8.618, 18.454], [8.697, 1.424, 19.386], [3.543, 1.049, 23.592], [1.793, 8.79, 21.83], [6.276, 4.904, 19.591], [5.293, 6.266, 21.636], [1.968, 1.43, 19.391], [3.542, 2.424, 22.122], [8.792, 3.535, 21.832], [5.293, 5.009, 23.218], [7.04, 3.859, 23.647], [3.541, 7.676, 22.119], [8.749, 8.167, 19.251], [7.042, 9.107, 23.644], [0.755, 2.2, 14.299], [2.975, 7.99, 17.123], [0.044, 3.856, 23.647], [6.407, 3.33, 17.379], [5.294, 10.258, 23.221], [8.794, 8.786, 21.829], [0.04, 6.297, 23.597], [5.291, 6.779, 19.284], [2.806, 10.162, 19.309], [8.796, 6.259, 21.636], [8.726, 2.555, 16.271], [1.787, 6.264, 21.638], [3.543, 3.859, 23.647], [8.42, 8.648, 17.397], [9.57, 9.737, 16.104], [0.042, 7.67, 22.122], [2.277, 0.938, 14.223], [5.22, 3.216, 19.178], [9.113, 6.277, 18.265], [0.043, 9.106, 23.649], [7.042, 6.3, 23.589], [2.086, 2.047, 17.461], [1.792, 5.008, 23.22], [7.041, 2.422, 22.123], [5.128, 1.332, 18.31], [4.034, 4.405, 17.99], [0.043, 2.421, 22.121], [5.292, 3.541, 21.827], [8.926, 3.266, 18.234], [0.098, 1.882, 19.916], [5.635, 7.43, 14.828], [5.295, 1.015, 21.64], [8.793, 5.007, 23.221], [0.04, 1.047, 23.593], [4.793, 10.319, 16.07], [2.514, 6.639, 16.083], [1.006, 9.605, 11.607], [4.406, 3.086, 15.652], [7.075, 1.889, 15.097], [0.803, 9.496, 17.363], [2.6, 9.854, 15.744], [10.171, 4.794, 12.364], [5.821, 5.037, 15.699], [7.853, 10.067, 19.57], [9.333, 7.584, 15.1], [2.811, 10.396, 12.295], [-0.114, 3.559, 15.63], [7.036, 0.328, 13.848], [5.645, 10.288, 19.736], [2.231, 3.682, 14.421], [7.756, 9.789, 15.135], [8.037, 4.701, 16.092], [0.175, 8.124, 19.851], [10.022, 5.735, 16.233], [6.363, 8.593, 16.49]]}, "run_times": ["melt and quench of 2 cells with the learned potential PET-MAD, 64 runs (164 atoms): 2,831 to 5,038 s each on 4 vCPUs (AMD EPYC, Intel Xeon).", "r²SCAN relaxation, 128 runs (164 atoms): 103 to 878 s each on 16 vCPUs (AMD EPYC, Intel Xeon).", "HSE06 single point, 4 runs (164 atoms): 434 to 702 s each on 16 vCPUs (AMD EPYC, Intel Xeon)."]}